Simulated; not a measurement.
{"formula": "Gd2Pd2In", "space_group": "P4/mbm", "property": "Mössbauer parameters", "of": {"nucleus": "155Gd"}, "method": {"name": "r²SCAN", "program": "dft", "known_error": "In our tests its isomer shifts missed 17 measured ones by 0.02 mm/s on average, of a range of 0.7."}, "notes": ["The parameters are for atoms at rest. Velocities are for the γ ray of 86.5 keV. The coupling is eQVzz, for the ground level's tabulated quadrupole moment Q of +1270 mb (Stone, IAEA, INDC(NDS)-0833, 2021).", "The isomer shift is against a source in SmPd₃, from the density at the nucleus by a straight line that is fitted to the measured shifts of 17 sites. Thirteen of those sites are in closely related silicides, and none is in an oxide. In our tests on three metals, Vzz was 0.4 to 1.6 times the measured one.", "Spin–orbit coupling is left out, which can move the gradients at and beside Gd and In. In our tests it moved some heavy elements' by next to nothing, and Bi's in Bi₂Se₃ by over half.", "The gradients are those of the magnetic state, whose order, uneven filling of the orbitals or slight distortion can give a site a gradient or an asymmetry that the structure's symmetry forbids.", "The remaining notes are on the crystal's structure and ground state.", "r²SCAN can choose the wrong magnetic order in a metal."], "caution": "The crystal's structure or ground state is in some doubt; see the notes after the results.", "values": {"sites": {"Gd": {"isomer_shift_mm_per_s": 0.26, "quadrupole_coupling_mm_per_s": 2.7, "Vzz_1e21_V_per_m2": 6.13, "asymmetry": 0.03, "Vzz_axis": "at right angles to c"}}}, "structure": {"cell": {"a": 7.72, "c": 3.767}, "sites": [["Gd", "4g", 0.1751, 0.6751, 0], ["Pd", "4h", 0.3722, 0.8722, 0.5], ["In", "2b", 0, 0, 0.5]], "relaxed_in": "r²SCAN", "starting_structure": "a calculated one from the Materials Project"}, "ground_state": {"method": "r²SCAN", "program": "dft", "energy_above_hull_meV_per_atom": 0, "magnetic_order": "antiferromagnetic"}, "notes_on_the_results": {"notes": ["No hyperfine field is given, since in our tests at Eu and Gd its contact part was 3 to 8 times the whole measured field.", "The remaining notes are on the crystal's structure and ground state.", "Learned potentials relaxed some other structures of this formula and put them higher, and DFT didn't calculate them, so one may still be lower."]}, "run_times": {"this_property": ["r²SCAN single point with electric field gradients, 2 runs (20 atoms, spin-polarised): 63 s (200 k-points) and 89 s (432 k-points) on 16 vCPUs (AMD EPYC)."]}}